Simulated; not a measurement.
{"material": "amorphous Al₁O₀.₃₃N₀.₇₈ on InAs", "family": "amorphous insulators on silicon, germanium and other cubic channels", "design": {"channel": "InAs", "host": "Al", "guest": null, "share": 0.2, "nitrogen": 0.7}, "what": "one periodic stack of amorphous Al₁O₀.₃₃N₀.₇₈ and InAs(001), with two interfaces", "formula": "Al99In48As40N83O36", "method": "A stack is periodic, with two abrupt interfaces on InAs(001), and has no native oxide, interlayer, hydrogen or fixed charge. Both of the channel's faces end in In. The insulator has just enough extra anions to take the electrons of the faces' cut bonds. The insulator was melted and quenched between the faces by the learned potential PET-MAD, with every mass set to 25 u, under restraints that keep the channel whole, its back bonds free of anions, the anions apart and the film unpolarised. Then r²SCAN relaxed it for up to about eight steps at one k-point, with the channel's inner planes held, and lined up the two sides by the potentials at their atoms. The insulator's edges are medians over 6 cells of the glass alone, which PET-MAD quenched and r²SCAN relaxed. They are from PBE0 with 1/ε∞ of exact exchange, in one snapshot of PET-MAD's zero-point and 300 K vibrations. The channel's edges are HSE06's at r²SCAN's lattice, with the valence edge raised as spin–orbit coupling raises r²SCAN's. The code is our DFT code, but for the channel's lattice and spin–orbit shift and the glass's ε∞, which are VASP's.", "check_against_measurements": {"summary": "This method failed its check, against internal photoemission from one group on 12 channels and photoemission from seven groups on silicon. Between channels, a change in the insulator's conduction edge over the channel's valence edge was 0.68 eV off (root mean square), where 0.5 was allowed and predicting no change gives 0.70. A change of insulator was 0.69 eV off for electrons, against 0.64, and 0.87 for holes, against 0.92. Without silica, both were about twice as far off as predicting no change. Against internal photoemission, the conduction edges of insulators other than silica lay 0.5 eV too low on silicon, on average, and 0.5 eV too high on germanium. Barriers for holes were 0.7 eV too high on average, and Al₂O₃'s and HfO₂'s on silicon 0.9 to 2.3 eV too high. Nine of the alloy channels weren't compared, SiGe among them. The channel's gap, which the barrier for electrons subtracts, is unchecked, as are the density, the permittivity and the bonds.", "properties": {}}, "caveats": ["The potential feels no long-range field, and it sets where the ions near the interface end up, and so the interface's dipole. Melting eight pairs again in r²SCAN moved their mean barriers by up to 0.7 eV, and the standard errors leave that out.", "A stack has a gap if r²SCAN gives it over 0.3 eV at its one k-point. The others are averaged in, and the mean is unsound if they are the majority.", "By our own rule, a cell is partly crystallised if its cations' strongest Bragg peak is over half a perfect crystal's. Glassy ones have 0.15 to 0.4 of it, and some lie between.", "The hybrid's gaps of these glasses can miss those of real films by about 2 eV either way. Silica's is 9.9 eV against a measured 8.9 (Afanas'ev and Stesmans, 2000)."], "this_stack": {"electron_barrier_ev": 3.214, "hole_barrier_ev": 0.912, "r2scan_gap_at_one_k_point_ev": 0.556}, "mean_of_all_stacks": {"electron_barrier_ev": 2.73, "hole_barrier_ev": 1.398, "percent_with_a_gap": 70.0}, "partly_crystallised": false, "strongest_bragg_peak_of_the_cations": 0.142, "mean_atom_of_the_channel_faces": {"bonds_to_insulator_anions": 1.938, "bonds_to_insulator_cations": 0.688, "bonds_along_the_face": 0.0, "share_with_under_four_bonds": 0.125}, "largest_force_left_ev_angstrom": 0.135, "quench_ps": 13.8, "structure_from_learned_potential": {"lattice_angstrom": [[12.219, 0.0, 0.0], [0.0, 12.219, 0.0], [0.0, 0.0, 34.056]], "sites_fractional": [["In", 0.0464, 0.9962, 0.4488], ["In", 0.2921, 0.2914, 0.4654], ["In", 0.9755, 0.5172, 0.4315], ["In", 0.2641, 0.7088, 0.4595], ["In", 0.4802, 0.9827, 0.4732], ["In", 0.8398, 0.2637, 0.4529], ["In", 0.506, 0.4846, 0.4423], ["In", 0.7443, 0.7726, 0.4238], ["As", 0.1286, 0.3801, 0.4098], ["As", 0.3721, 0.1259, 0.4163], ["As", 0.151, 0.8542, 0.4055], ["As", 0.3769, 0.6126, 0.4027], ["As", 0.66, 0.3613, 0.4092], ["As", 0.9037, 0.1158, 0.4031], ["As", 0.5978, 0.9067, 0.4044], ["As", 0.8696, 0.6425, 0.385], ["In", 0.0094, 0.2576, 0.3582], ["In", 0.2584, 0.0062, 0.3622], ["In", 0.0197, 0.7695, 0.3543], ["In", 0.2463, 0.4969, 0.358], ["In", 0.5029, 0.2441, 0.365], ["In", 0.7519, 0.0074, 0.3592], ["In", 0.4981, 0.7521, 0.3595], ["In", 0.7401, 0.4895, 0.3554], ["As", 0.125, 0.125, 0.3139], ["As", 0.375, 0.375, 0.3139], ["As", 0.125, 0.625, 0.3139], ["As", 0.375, 0.875, 0.3139], ["As", 0.625, 0.125, 0.3139], ["As", 0.875, 0.375, 0.3139], ["As", 0.625, 0.625, 0.3139], ["As", 0.875, 0.875, 0.3139], ["In", 0.0, 0.0, 0.2691], ["In", 0.25, 0.25, 0.2691], ["In", 0.0, 0.5, 0.2691], ["In", 0.25, 0.75, 0.2691], ["In", 0.5, 0.0, 0.2691], ["In", 0.75, 0.25, 0.2691], ["In", 0.5, 0.5, 0.2691], ["In", 0.75, 0.75, 0.2691], ["As", 0.125, 0.375, 0.2242], ["As", 0.375, 0.125, 0.2242], ["As", 0.125, 0.875, 0.2242], ["As", 0.375, 0.625, 0.2242], ["As", 0.625, 0.375, 0.2242], ["As", 0.875, 0.125, 0.2242], ["As", 0.625, 0.875, 0.2242], ["As", 0.875, 0.625, 0.2242], ["In", 0.0, 0.25, 0.1794], ["In", 0.25, 0.0, 0.1794], ["In", 0.0, 0.75, 0.1794], ["In", 0.25, 0.5, 0.1794], ["In", 0.5, 0.25, 0.1794], ["In", 0.75, 0.0, 0.1794], ["In", 0.5, 0.75, 0.1794], ["In", 0.75, 0.5, 0.1794], ["As", 0.125, 0.125, 0.1345], ["As", 0.375, 0.375, 0.1345], ["As", 0.125, 0.625, 0.1345], ["As", 0.375, 0.875, 0.1345], ["As", 0.625, 0.125, 0.1345], ["As", 0.875, 0.375, 0.1345], ["As", 0.625, 0.625, 0.1345], ["As", 0.875, 0.875, 0.1345], ["In", 0.99, 0.0127, 0.0911], ["In", 0.2394, 0.2628, 0.0881], ["In", 0.9942, 0.5073, 0.0901], ["In", 0.2524, 0.7508, 0.0917], ["In", 0.4876, 0.0154, 0.0911], ["In", 0.7379, 0.261, 0.0907], ["In", 0.4919, 0.5048, 0.0883], ["In", 0.7434, 0.7605, 0.0909], ["As", 0.1088, 0.3894, 0.0375], ["As", 0.3911, 0.1691, 0.0433], ["As", 0.1449, 0.9019, 0.05], ["As", 0.3598, 0.6298, 0.0421], ["As", 0.6297, 0.3981, 0.0419], ["As", 0.8571, 0.131, 0.0473], ["As", 0.6106, 0.8887, 0.0467], ["As", 0.89, 0.657, 0.0487], ["In", 0.9332, 0.2943, 0.005], ["In", 0.2927, 0.0094, 0.0104], ["In", 0.0269, 0.786, 0.0046], ["In", 0.1926, 0.5596, 0.9952], ["In", 0.5196, 0.2928, 0.986], ["In", 0.6994, 0.0395, 0.0008], ["In", 0.5235, 0.7308, 0.0051], ["In", 0.7536, 0.5529, 0.0037], ["Al", 0.043, 0.9504, 0.9194], ["Al", 0.8546, 0.4571, 0.78], ["N", 0.571, 0.0903, 0.5094], ["Al", 0.6871, 0.0447, 0.5426], ["Al", 0.3093, 0.0327, 0.7347], ["Al", 0.646, 0.7616, 0.669], ["N", 0.5248, 0.4882, 0.5681], ["N", 0.837, 0.9777, 0.7537], ["N", 0.1252, 0.6505, 0.6023], ["Al", 0.0458, 0.7251, 0.6393], ["Al", 0.7899, 0.9519, 0.8053], ["N", 0.9537, 0.8589, 0.9548], ["N", 0.7033, 0.4901, 0.9062], ["N", 0.1222, 0.5728, 0.8763], ["N", 0.7993, 0.2914, 0.5938], ["Al", 0.7766, 0.2731, 0.6876], ["O", 0.3023, 0.0321, 0.6804], ["N", 0.8105, 0.1314, 0.5374], ["Al", 0.3989, 0.645, 0.9221], ["N", 0.9919, 0.2067, 0.8554], ["Al", 0.9131, 0.7262, 0.7856], ["Al", 0.502, 0.3674, 0.668], ["O", 0.6539, 0.9256, 0.7867], ["N", 0.4469, 0.362, 0.9298], ["Al", 0.4524, 0.0365, 0.8606], ["N", 0.3617, 0.8395, 0.6308], ["Al", 0.1288, 0.2048, 0.8811], ["N", 0.8974, 0.3241, 0.5082], ["Al", 0.2614, 0.2541, 0.8021], ["Al", 0.8785, 0.109, 0.868], ["N", 0.0921, 0.6713, 0.9605], ["O", 0.7379, 0.68, 0.5875], ["N", 0.7685, 0.9012, 0.5509], ["N", 0.7415, 0.6399, 0.6708], ["N", 0.627, 0.6312, 0.9745], ["Al", 0.2842, 0.2619, 0.702], ["O", 0.8268, 0.0876, 0.958], ["Al", 0.8392, 0.9516, 0.9381], ["N", 0.5714, 0.5889, 0.4904], ["N", 0.0309, 0.204, 0.5813], ["Al", 0.6393, 0.0046, 0.6337], ["Al", 0.5522, 0.4506, 0.9037], ["N", 0.7894, 0.7171, 0.7547], ["N", 0.5097, 0.5929, 0.8941], ["Al", 0.9426, 0.2828, 0.7342], ["Al", 0.4888, 0.5036, 0.7517], ["N", 0.2172, 0.84, 0.5571], ["Al", 0.4585, 0.2283, 0.7425], ["N", 0.1427, 0.7896, 0.6755], ["N", 0.9788, 0.6325, 0.6837], ["O", 0.3374, 0.6125, 0.6359], ["N", 0.0656, 0.9672, 0.8191], ["O", 0.3542, 0.6419, 0.5559], ["N", 0.1879, 0.33, 0.9071], ["Al", 0.5717, 0.1593, 0.6873], ["Al", 0.722, 0.4908, 0.693], ["O", 0.2339, 0.2456, 0.607], ["Al", 0.884, 0.1668, 0.5853], ["O", 0.3741, 0.2985, 0.8342], ["Al", 0.6711, 0.348, 0.7477], ["Al", 0.6964, 0.4653, 0.8501], ["Al", 0.4923, 0.3514, 0.5889], ["N", 0.8215, 0.3405, 0.9631], ["N", 0.6895, 0.6127, 0.8296], ["N", 0.4551, 0.3541, 0.4808], ["O", 0.893, 0.5405, 0.6065], ["N", 0.1557, 0.9966, 0.6254], ["O", 0.4778, 0.7885, 0.9421], ["N", 0.7213, 0.1387, 0.6624], ["Al", 0.2675, 0.9255, 0.5976], ["N", 0.7922, 0.2527, 0.7446], ["N", 0.0204, 0.7983, 0.7538], ["Al", 0.975, 0.4751, 0.6863], ["N", 0.9104, 0.9777, 0.8909], ["Al", 0.8855, 0.4694, 0.5235], ["O", 0.4851, 0.495, 0.6988], ["Al", 0.0432, 0.2496, 0.5253], ["Al", 0.8301, 0.6581, 0.6249], ["Al", 0.0566, 0.1259, 0.8109], ["Al", 0.2511, 0.119, 0.6367], ["Al", 0.8785, 0.3997, 0.6228], ["N", 0.3207, 0.9469, 0.8735], ["Al", 0.4058, 0.9784, 0.6492], ["N", 0.3619, 0.0487, 0.6042], ["Al", 0.7405, 0.8611, 0.741], ["N", 0.0351, 0.4104, 0.6362], ["Al", 0.889, 0.9093, 0.5884], ["N", 0.1677, 0.988, 0.7371], ["Al", 0.3026, 0.4077, 0.9273], ["N", 0.7843, 0.2197, 0.8879], ["N", 0.6417, 0.3491, 0.6936], ["Al", 0.5865, 0.4525, 0.5193], ["O", 0.46, 0.9864, 0.8133], ["Al", 0.6492, 0.6271, 0.9217], ["Al", 0.8845, 0.0821, 0.6673], ["Al", 0.4623, 0.6956, 0.5217], ["N", 0.2914, 0.5498, 0.9423], ["N", 0.8383, 0.4143, 0.6735], ["Al", 0.8473, 0.6944, 0.7043], ["O", 0.8398, 0.8377, 0.6959], ["O", 0.5749, 0.2945, 0.6244], ["O", 0.9178, 0.782, 0.6184], ["Al", 0.8398, 0.4591, 0.9279], ["Al", 0.0831, 0.6991, 0.7175], ["N", 0.1425, 0.0696, 0.9101], ["N", 0.1951, 0.1514, 0.8343], ["O", 0.5377, 0.9703, 0.9006], ["N", 0.6153, 0.0856, 0.5884], ["Al", 0.7075, 0.2159, 0.8408], ["Al", 0.0824, 0.8684, 0.5321], ["Al", 0.7751, 0.28, 0.5381], ["N", 0.5321, 0.0214, 0.6692], ["Al", 0.5191, 0.2375, 0.5091], ["Al", 0.2907, 0.902, 0.5147], ["Al", 0.1054, 0.2788, 0.6308], ["O", 0.8672, 0.5845, 0.9541], ["N", 0.5496, 0.7335, 0.5637], ["N", 0.525, 0.3557, 0.7671], ["N", 0.7363, 0.5103, 0.5346], ["Al", 0.68, 0.207, 0.6137], ["O", 0.5506, 0.6282, 0.7614], ["N", 0.9156, 0.701, 0.8833], ["Al", 0.1838, 0.6497, 0.9154], ["O", 0.5255, 0.6908, 0.6547], ["Al", 0.4535, 0.0924, 0.5637], ["N", 0.0256, 0.4945, 0.5451], ["Al", 0.1701, 0.4685, 0.528], ["Al", 0.512, 0.3044, 0.8159], ["N", 0.2995, 0.7409, 0.9009], ["N", 0.0027, 0.168, 0.7619], ["Al", 0.0175, 0.629, 0.5126], ["Al", 0.8894, 0.3189, 0.8619], ["N", 0.4277, 0.2469, 0.5554], ["N", 0.3133, 0.1911, 0.7541], ["N", 0.268, 0.7993, 0.7956], ["O", 0.641, 0.3123, 0.5221], ["N", 0.9996, 0.0069, 0.6907], ["Al", 0.7598, 0.2103, 0.9405], ["O", 0.182, 0.3922, 0.7878], ["Al", 0.6869, 0.6194, 0.7739], ["O", 0.16, 0.9275, 0.4916], ["N", 0.9971, 0.9704, 0.5553], ["N", 0.6361, 0.8559, 0.6256], ["N", 0.6095, 0.1552, 0.9619], ["Al", 0.282, 0.2976, 0.5614], ["Al", 0.9733, 0.8723, 0.8547], ["Al", 0.7368, 0.6072, 0.4928], ["Al", 0.0472, 0.0533, 0.596], ["Al", 0.6067, 0.855, 0.9208], ["Al", 0.1329, 0.8895, 0.7769], ["N", 0.95, 0.573, 0.8045], ["N", 0.5691, 0.369, 0.8593], ["O", 0.27, 0.4468, 0.5674], ["O", 0.3579, 0.5453, 0.7686], ["Al", 0.5001, 0.0754, 0.9362], ["N", 0.3651, 0.9907, 0.9553], ["O", 0.8942, 0.9483, 0.4801], ["Al", 0.8529, 0.8328, 0.5097], ["O", 0.9226, 0.2166, 0.6848], ["O", 0.021, 0.1328, 0.4937], ["Al", 0.9417, 0.9092, 0.7244], ["Al", 0.1749, 0.994, 0.8569], ["Al", 0.4459, 0.2781, 0.8816], ["N", 0.7328, 0.49, 0.7497], ["Al", 0.2769, 0.7361, 0.6578], ["Al", 0.215, 0.6888, 0.5595], ["Al", 0.5754, 0.0547, 0.7909], ["Al", 0.8465, 0.1246, 0.7678], ["O", 0.7536, 0.7502, 0.4851], ["Al", 0.5631, 0.6826, 0.8525], ["N", 0.9781, 0.7647, 0.524], ["Al", 0.9217, 0.0486, 0.517], ["Al", 0.3752, 0.5295, 0.5923], ["O", 0.2691, 0.4009, 0.7071], ["Al", 0.1392, 0.9448, 0.6783], ["N", 0.1602, 0.1987, 0.6772], ["N", 0.8006, 0.0983, 0.8202], ["Al", 0.9499, 0.6981, 0.9354], ["N", 0.1835, 0.3136, 0.5166], ["N", 0.944, 0.4398, 0.8876], ["N", 0.173, 0.6167, 0.5061], ["Al", 0.291, 0.064, 0.9144], ["O", 0.7049, 0.9111, 0.952], ["O", 0.1022, 0.8634, 0.8832], ["O", 0.6246, 0.8482, 0.711], ["N", 0.4371, 0.2451, 0.6891], ["Al", 0.3646, 0.8676, 0.9209], ["N", 0.7908, 0.3688, 0.8231], ["Al", 0.3127, 0.7938, 0.8498], ["N", 0.8554, 0.8251, 0.8238], ["N", 0.5635, 0.1121, 0.7413], ["N", 0.664, 0.7535, 0.8893], ["O", 0.456, 0.769, 0.8324], ["Al", 0.2894, 0.6759, 0.7578], ["N", 0.4121, 0.1432, 0.8988], ["N", 0.569, 0.1643, 0.8286], ["O", 0.4154, 0.4178, 0.6269], ["N", 0.3892, 0.8055, 0.4908], ["Al", 0.7841, 0.7244, 0.8575], ["Al", 0.4266, 0.6074, 0.677], ["Al", 0.5349, 0.9643, 0.7184], ["Al", 0.4929, 0.7778, 0.6133], ["Al", 0.0429, 0.5253, 0.5982], ["Al", 0.9797, 0.5828, 0.8593], ["O", 0.3711, 0.016, 0.5253], ["Al", 0.6763, 0.8083, 0.5764], ["N", 0.4112, 0.9228, 0.7412], ["Al", 0.0941, 0.4371, 0.8926], ["N", 0.9768, 0.4266, 0.7418], ["O", 0.3365, 0.6906, 0.706], ["Al", 0.6352, 0.5937, 0.568], ["N", 0.1583, 0.5971, 0.7487], ["Al", 0.2479, 0.4689, 0.7489], ["N", 0.8956, 0.5672, 0.4821], ["Al", 0.4145, 0.8647, 0.7892], ["Al", 0.0827, 0.1096, 0.7187], ["N", 0.8946, 0.0429, 0.6164], ["Al", 0.0664, 0.5028, 0.777]]}, "structure_after_r2scan": {"lattice_angstrom": [[12.219, 0.0, 0.0], [0.0, 12.219, 0.0], [0.0, 0.0, 34.056]], "sites_fractional": [["In", 0.0472, 0.9632, 0.4493], ["In", 0.2875, 0.2607, 0.4656], ["In", 0.9751, 0.503, 0.4304], ["In", 0.2636, 0.6677, 0.4628], ["In", 0.4736, 0.9424, 0.4746], ["In", 0.8232, 0.2447, 0.451], ["In", 0.4986, 0.4573, 0.4433], ["In", 0.7651, 0.786, 0.4316], ["As", 0.1287, 0.3668, 0.409], ["As", 0.3728, 0.1113, 0.4144], ["As", 0.1605, 0.8431, 0.4021], ["As", 0.3779, 0.5949, 0.4025], ["As", 0.6593, 0.3519, 0.4068], ["As", 0.9021, 0.0984, 0.4035], ["As", 0.6014, 0.8945, 0.4064], ["As", 0.8719, 0.6448, 0.3888], ["In", 0.0022, 0.2485, 0.3595], ["In", 0.2549, 0.0039, 0.3611], ["In", 0.017, 0.7667, 0.3544], ["In", 0.2399, 0.4896, 0.358], ["In", 0.4986, 0.2384, 0.365], ["In", 0.7479, 0.0034, 0.3595], ["In", 0.4967, 0.7461, 0.3613], ["In", 0.7426, 0.4928, 0.3569], ["As", 0.125, 0.125, 0.3139], ["As", 0.375, 0.375, 0.3139], ["As", 0.125, 0.625, 0.3139], ["As", 0.375, 0.875, 0.3139], ["As", 0.625, 0.125, 0.3139], ["As", 0.875, 0.375, 0.3139], ["As", 0.625, 0.625, 0.3139], ["As", 0.875, 0.875, 0.3139], ["In", 0.0, 0.0, 0.2691], ["In", 0.25, 0.25, 0.2691], ["In", 0.0, 0.5, 0.2691], ["In", 0.25, 0.75, 0.2691], ["In", 0.5, 0.0, 0.2691], ["In", 0.75, 0.25, 0.2691], ["In", 0.5, 0.5, 0.2691], ["In", 0.75, 0.75, 0.2691], ["As", 0.125, 0.375, 0.2242], ["As", 0.375, 0.125, 0.2242], ["As", 0.125, 0.875, 0.2242], ["As", 0.375, 0.625, 0.2242], ["As", 0.625, 0.375, 0.2242], ["As", 0.875, 0.125, 0.2242], ["As", 0.625, 0.875, 0.2242], ["As", 0.875, 0.625, 0.2242], ["In", 0.0, 0.25, 0.1794], ["In", 0.25, 0.0, 0.1794], ["In", 0.0, 0.75, 0.1794], ["In", 0.25, 0.5, 0.1794], ["In", 0.5, 0.25, 0.1794], ["In", 0.75, 0.0, 0.1794], ["In", 0.5, 0.75, 0.1794], ["In", 0.75, 0.5, 0.1794], ["As", 0.125, 0.125, 0.1345], ["As", 0.375, 0.375, 0.1345], ["As", 0.125, 0.625, 0.1345], ["As", 0.375, 0.875, 0.1345], ["As", 0.625, 0.125, 0.1345], ["As", 0.875, 0.375, 0.1345], ["As", 0.625, 0.625, 0.1345], ["As", 0.875, 0.875, 0.1345], ["In", 0.9958, 0.0055, 0.0906], ["In", 0.2427, 0.2571, 0.0873], ["In", 0.998, 0.5008, 0.0897], ["In", 0.2558, 0.747, 0.0907], ["In", 0.4921, 0.0098, 0.0902], ["In", 0.7435, 0.2544, 0.0895], ["In", 0.4977, 0.4967, 0.0869], ["In", 0.7466, 0.7562, 0.0908], ["As", 0.1051, 0.3728, 0.038], ["As", 0.3901, 0.1556, 0.0414], ["As", 0.1434, 0.891, 0.0476], ["As", 0.3594, 0.6185, 0.0414], ["As", 0.6323, 0.3836, 0.0395], ["As", 0.8532, 0.1108, 0.0476], ["As", 0.6057, 0.8709, 0.0464], ["As", 0.891, 0.6487, 0.0492], ["In", 0.9343, 0.2663, 0.0041], ["In", 0.2956, 0.9914, 0.0078], ["In", 0.0321, 0.7627, 0.003], ["In", 0.1948, 0.5356, 0.9957], ["In", 0.5232, 0.2624, 0.985], ["In", 0.6993, 0.0091, 0.9991], ["In", 0.5236, 0.7123, 0.0022], ["In", 0.757, 0.5406, 0.0044], ["Al", 0.0422, 0.9126, 0.9182], ["Al", 0.8509, 0.4129, 0.7805], ["N", 0.561, 0.0497, 0.5117], ["Al", 0.6809, 0.0015, 0.5439], ["Al", 0.3048, 0.9891, 0.7327], ["Al", 0.6421, 0.7161, 0.6703], ["N", 0.5189, 0.4459, 0.5683], ["N", 0.8309, 0.9333, 0.7533], ["N", 0.1148, 0.6043, 0.6001], ["Al", 0.0412, 0.6772, 0.6388], ["Al", 0.7876, 0.9083, 0.8051], ["N", 0.9521, 0.8224, 0.9532], ["N", 0.6993, 0.4539, 0.9073], ["N", 0.1192, 0.5328, 0.877], ["N", 0.794, 0.2469, 0.5928], ["Al", 0.773, 0.2288, 0.6881], ["O", 0.3053, 0.998, 0.6792], ["N", 0.8039, 0.087, 0.5364], ["Al", 0.3965, 0.6107, 0.9216], ["N", 0.9903, 0.1688, 0.8544], ["Al", 0.911, 0.682, 0.7857], ["Al", 0.4987, 0.3236, 0.6688], ["O", 0.6515, 0.8808, 0.7877], ["N", 0.4422, 0.3286, 0.9305], ["Al", 0.4583, 0.0081, 0.8584], ["N", 0.3582, 0.7982, 0.6319], ["Al", 0.1262, 0.166, 0.8809], ["N", 0.8893, 0.2815, 0.5073], ["Al", 0.2583, 0.213, 0.8017], ["Al", 0.878, 0.07, 0.867], ["N", 0.0924, 0.6411, 0.9603], ["O", 0.7335, 0.6354, 0.5874], ["N", 0.7619, 0.8579, 0.5524], ["N", 0.7371, 0.5932, 0.671], ["N", 0.6314, 0.6131, 0.9736], ["Al", 0.2802, 0.2169, 0.7018], ["O", 0.8273, 0.0496, 0.958], ["Al", 0.8383, 0.9148, 0.937], ["N", 0.5617, 0.553, 0.4918], ["N", 0.0252, 0.158, 0.5795], ["Al", 0.6368, 0.9606, 0.6341], ["Al", 0.5485, 0.4151, 0.9039], ["N", 0.7861, 0.6724, 0.7551], ["N", 0.5075, 0.5573, 0.8943], ["Al", 0.939, 0.2389, 0.7342], ["Al", 0.4846, 0.459, 0.7525], ["N", 0.2117, 0.797, 0.5572], ["Al", 0.454, 0.1832, 0.7429], ["N", 0.1377, 0.7424, 0.6746], ["N", 0.9739, 0.587, 0.6835], ["O", 0.3321, 0.5728, 0.6358], ["N", 0.0655, 0.9289, 0.8174], ["O", 0.3482, 0.599, 0.5555], ["N", 0.1859, 0.2923, 0.9079], ["Al", 0.5679, 0.1157, 0.6876], ["Al", 0.7187, 0.4454, 0.6934], ["O", 0.2277, 0.2006, 0.6064], ["Al", 0.8782, 0.1222, 0.5845], ["O", 0.3709, 0.2586, 0.8333], ["Al", 0.6674, 0.3036, 0.748], ["Al", 0.6927, 0.4245, 0.8508], ["Al", 0.4862, 0.31, 0.5895], ["N", 0.8221, 0.3002, 0.9617], ["N", 0.6868, 0.571, 0.83], ["N", 0.4514, 0.3195, 0.4801], ["O", 0.8859, 0.494, 0.6057], ["N", 0.1491, 0.9512, 0.6254], ["O", 0.4776, 0.7581, 0.9399], ["N", 0.718, 0.0954, 0.6624], ["Al", 0.2621, 0.8799, 0.5986], ["N", 0.7891, 0.2088, 0.7448], ["N", 0.0166, 0.7546, 0.753], ["Al", 0.9704, 0.4297, 0.6862], ["N", 0.9103, 0.94, 0.8898], ["Al", 0.8761, 0.4267, 0.5224], ["O", 0.4794, 0.4496, 0.6997], ["Al", 0.0359, 0.2054, 0.5247], ["Al", 0.825, 0.612, 0.6251], ["Al", 0.0549, 0.087, 0.8102], ["Al", 0.2453, 0.0743, 0.6367], ["Al", 0.8728, 0.3537, 0.6228], ["N", 0.3203, 0.9112, 0.8727], ["Al", 0.4038, 0.9392, 0.6481], ["N", 0.3556, 0.0038, 0.6023], ["Al", 0.7353, 0.8157, 0.7415], ["N", 0.0293, 0.3653, 0.6352], ["Al", 0.8827, 0.8654, 0.5898], ["N", 0.1633, 0.9419, 0.7337], ["Al", 0.2979, 0.3728, 0.9292], ["N", 0.7824, 0.178, 0.8871], ["N", 0.6385, 0.3047, 0.6938], ["Al", 0.5803, 0.4126, 0.5194], ["O", 0.4571, 0.9456, 0.8126], ["Al", 0.6452, 0.5938, 0.9209], ["Al", 0.8778, 0.0392, 0.6671], ["Al", 0.458, 0.6554, 0.523], ["N", 0.2893, 0.5164, 0.9426], ["N", 0.8342, 0.3695, 0.6734], ["Al", 0.8425, 0.6484, 0.7046], ["O", 0.8334, 0.7909, 0.6958], ["O", 0.5709, 0.2532, 0.6242], ["O", 0.9133, 0.7369, 0.6181], ["Al", 0.8365, 0.4225, 0.9286], ["Al", 0.0786, 0.6536, 0.7173], ["N", 0.1423, 0.0307, 0.9093], ["N", 0.1928, 0.1113, 0.8343], ["O", 0.5422, 0.941, 0.8986], ["N", 0.6107, 0.0426, 0.5892], ["Al", 0.7079, 0.1718, 0.8395], ["Al", 0.0762, 0.8225, 0.5322], ["Al", 0.7685, 0.2349, 0.5373], ["N", 0.5297, 0.9783, 0.669], ["Al", 0.5122, 0.1995, 0.5089], ["Al", 0.2826, 0.8636, 0.5152], ["Al", 0.1004, 0.2343, 0.631], ["O", 0.8724, 0.5429, 0.9569], ["N", 0.5439, 0.6912, 0.5653], ["N", 0.5219, 0.3106, 0.7671], ["N", 0.7277, 0.4703, 0.533], ["Al", 0.6749, 0.1641, 0.6142], ["O", 0.5476, 0.5828, 0.7623], ["N", 0.9082, 0.6544, 0.8849], ["Al", 0.1816, 0.6141, 0.9148], ["O", 0.5215, 0.6449, 0.6558], ["Al", 0.446, 0.0522, 0.5624], ["N", 0.0179, 0.4494, 0.5435], ["Al", 0.1636, 0.4251, 0.528], ["Al", 0.5101, 0.2618, 0.8165], ["N", 0.297, 0.7057, 0.9006], ["N", 0.0001, 0.1233, 0.761], ["Al", 0.0121, 0.5838, 0.513], ["Al", 0.8861, 0.2791, 0.8625], ["N", 0.4218, 0.2075, 0.5548], ["N", 0.3081, 0.1464, 0.7537], ["N", 0.2636, 0.7579, 0.7951], ["O", 0.637, 0.2715, 0.5195], ["N", 0.991, 0.9615, 0.6899], ["Al", 0.7609, 0.1721, 0.9396], ["O", 0.1774, 0.3484, 0.7878], ["Al", 0.6838, 0.5745, 0.7745], ["O", 0.1519, 0.8788, 0.491], ["N", 0.988, 0.9245, 0.554], ["N", 0.6323, 0.8109, 0.6269], ["N", 0.6097, 0.1235, 0.9606], ["Al", 0.2756, 0.2547, 0.5614], ["Al", 0.9741, 0.8398, 0.8524], ["Al", 0.7273, 0.5687, 0.4917], ["Al", 0.0414, 0.008, 0.5951], ["Al", 0.6067, 0.8228, 0.9182], ["Al", 0.1299, 0.8475, 0.7753], ["N", 0.9472, 0.5298, 0.8048], ["N", 0.5618, 0.3321, 0.8598], ["O", 0.2641, 0.4038, 0.567], ["O", 0.3531, 0.5002, 0.7689], ["Al", 0.5007, 0.0433, 0.9345], ["N", 0.3679, 0.9582, 0.9539], ["O", 0.8788, 0.9012, 0.4777], ["Al", 0.8464, 0.788, 0.5126], ["O", 0.9184, 0.1722, 0.6848], ["O", 0.0144, 0.0864, 0.4933], ["Al", 0.9347, 0.8642, 0.724], ["Al", 0.1747, 0.956, 0.8556], ["Al", 0.4368, 0.2476, 0.8818], ["N", 0.7299, 0.4455, 0.7499], ["Al", 0.2765, 0.6963, 0.6602], ["Al", 0.2094, 0.6452, 0.5602], ["Al", 0.5741, 0.0103, 0.7902], ["Al", 0.8447, 0.0798, 0.7672], ["O", 0.7448, 0.712, 0.4866], ["Al", 0.5604, 0.6445, 0.8516], ["N", 0.9734, 0.7199, 0.5221], ["Al", 0.9121, 0.0031, 0.5156], ["Al", 0.3694, 0.4874, 0.5925], ["O", 0.2612, 0.3556, 0.7069], ["Al", 0.1275, 0.8969, 0.6777], ["N", 0.1548, 0.1545, 0.6764], ["N", 0.7999, 0.0548, 0.8196], ["Al", 0.9482, 0.6601, 0.9361], ["N", 0.1772, 0.271, 0.5158], ["N", 0.9407, 0.3996, 0.8883], ["N", 0.1675, 0.5729, 0.5059], ["Al", 0.2919, 0.0279, 0.912], ["O", 0.7032, 0.8763, 0.9508], ["O", 0.1, 0.8259, 0.8817], ["O", 0.6192, 0.8039, 0.7118], ["N", 0.4334, 0.2014, 0.6893], ["Al", 0.3623, 0.8335, 0.9196], ["N", 0.7864, 0.3261, 0.8237], ["Al", 0.3099, 0.7569, 0.8493], ["N", 0.8569, 0.7831, 0.8239], ["N", 0.559, 0.067, 0.7409], ["N", 0.6603, 0.7182, 0.8872], ["O", 0.4516, 0.7281, 0.8313], ["Al", 0.2853, 0.6313, 0.7587], ["N", 0.4115, 0.11, 0.8975], ["N", 0.5679, 0.1207, 0.8283], ["O", 0.4106, 0.3769, 0.6277], ["N", 0.3861, 0.7688, 0.4926], ["Al", 0.7827, 0.6837, 0.8574], ["Al", 0.4209, 0.5603, 0.6771], ["Al", 0.5293, 0.9201, 0.7179], ["Al", 0.4884, 0.7339, 0.6153], ["Al", 0.0346, 0.4787, 0.5971], ["Al", 0.9753, 0.5406, 0.86], ["O", 0.3558, 0.9844, 0.5218], ["Al", 0.671, 0.764, 0.578], ["N", 0.4049, 0.8779, 0.7399], ["Al", 0.0899, 0.3985, 0.8943], ["N", 0.9725, 0.383, 0.7419], ["O", 0.3333, 0.645, 0.707], ["Al", 0.6287, 0.5514, 0.5684], ["N", 0.1541, 0.5528, 0.7486], ["Al", 0.2432, 0.4243, 0.7488], ["N", 0.8855, 0.5253, 0.481], ["Al", 0.4103, 0.8244, 0.7885], ["Al", 0.077, 0.0651, 0.7172], ["N", 0.8903, 0.9997, 0.616], ["Al", 0.0622, 0.4591, 0.777]]}, "definitions": "The barrier for holes is the channel's valence edge less the insulator's, and that for electrons is the insulator's conduction edge less the channel's. By our own rule, the glass's valence edge passes over one filled level for every 20 anions, which in oxides usually puts it 0.2 to 0.7 eV under the highest, and with nitrogen can put it further. Its conduction edge passes over up to as many empty levels that are spread over fewer than ten atoms.", "run_times": ["r²SCAN and HSE06 on the channel's crystal in our DFT code (8 atoms): 52 s on 16 vCPUs (AMD EPYC).", "melt, quench and vibrations of the glass with PET-MAD, 6 runs (135 atoms): 2,981 to 3,969 s each on 4 vCPUs (AMD EPYC).", "r²SCAN relaxation of the glass in our DFT code, 6 runs (135 atoms): 101 to 313 s each on 16 vCPUs (AMD EPYC, Intel Xeon).", "levels of the glass in our DFT code, once with HSE06 and twice with dielectric-dependent PBE0, 6 runs (135 atoms): 125 to 267 s each on 16 vCPUs (AMD EPYC).", "melt and quench of the insulator on the channel with PET-MAD, 10 runs (306 atoms): 746 to 2,003 s each on 16 vCPUs (AMD EPYC, Intel Xeon).", "r²SCAN relaxation of the stack in our DFT code, 10 runs (306 atoms): 301 to 736 s each on 16 vCPUs (AMD EPYC, Intel Xeon)."]}